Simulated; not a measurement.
{"formula": "Sr2CaSi2", "space_group": "Immm", "property": "plasma frequency and Fermi velocity", "method": {"name": "r²SCAN", "program": "The DFT code and BoltzTraP2 26.3.1", "known_error": "In our tests on 28 metals, its plasma frequencies missed the measured ones by 13% in the median and were mostly too high, most of all in the magnets Fe and FeSn, at 1.7 and 2.6 times the measured."}, "notes": ["BoltzTraP2 interpolated the bands from 613 irreducible k-points. The sums over the Fermi surface are at 300 K, without spin–orbit coupling. The plasma frequency is Drude's, unscreened. All electrons are taken to have one mean free path λ, which isn't calculated. Correlations that make electrons heavier are left out."], "caution": "Some of these results are doubtful; see the notes after them.", "structure": {"cell": {"a": 4.735, "b": 6.582, "c": 9.427}, "sites": [["Sr", "4i", 0, 0, 0.3013], ["Ca", "2b", 0, 0.5, 0.5], ["Si", "4g", 0, 0.3062, 0]], "relaxed_in": "r²SCAN", "starting_structure": "a calculated one from the Alexandria database"}, "values": {"plasma_frequency_eV": 1.32, "rms_fermi_velocity_1e5_m_per_s": 3.94, "resistivity_times_mean_free_path_1e-16_ohm_m2": 119, "lowest_plasma_frequency_eV": 0.82, "highest_plasma_frequency_eV": 1.7, "resistivity_times_mean_free_path_along_best_axis_1e-16_ohm_m2": 69.5, "resistivity_times_mean_free_path_along_worst_axis_1e-16_ohm_m2": 254}, "ground_state": {"method": "r²SCAN", "program": "dft", "energy_above_hull_meV_per_atom": 94, "magnetic_order": "none"}, "notes_on_the_results": {"notes": ["The plasma frequency is 1.70 eV along a, 1.29 along c and 0.82 along b, with a root mean square of 1.32. On their own k-mesh, these sums have 0.13 states per eV and atom at the Fermi level.", "The resistivity times λ is 69.5 × 10⁻¹⁶ Ω m² along a, 147 along c and 254 along b, with a harmonic mean of 119.", "In this method it has few carriers, whose number rests on a slight overlap of the bands, so these figures are only rough."]}, "run_times": {"this_property": ["r²SCAN single point with band energies, 2 runs (5 atoms, 288 k-points): 16 s (bands at 102 k-points) and 23 s (bands at 244 k-points) on 4 vCPUs (Intel Xeon).", "r²SCAN single point with band energies, 3 runs (5 atoms, 288 k-points): from 9 s (bands at 613 k-points) to 22 s (bands at 320 k-points) on 16 vCPUs (Intel Xeon), summing to 43 s.", "BoltzTraP2, band interpolation and Boltzmann transport, 3 runs (5 atoms, 4 bands): from 3 s (102 irreducible k-points) to 5 s (613 irreducible k-points) on 4 vCPUs (AMD EPYC), summing to 11 s.", "Together these used 15 vCPU-minutes."]}}